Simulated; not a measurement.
{"step": "CH2NH* → CHNH* + H*", "face": "CoAl(110)", "about": "Part of a network of reactions for the thermal atomic layer deposition of CoAl on itself. The slab was cut from the crystal at rev-vdW-DF2's lattice (a = 2.839 Å), and is 6.2 Å thick, with its lowest 50% of atoms held and Al and Co outermost. It's the face that NiAl and RhAl have lowest in rev-vdW-DF2, and its surface energy is 5% above that of CoAl's own lowest, (210), at the middle of the film's range of chemical potentials. In rev-vdW-DF2's tests of this slab with Cl, CO and an adatom, a finer k-mesh than the energies' moved an energy of adsorption by up to 0.02 eV (0.8%), a wider cell (where the site was the same) by 0.006 eV (0.3%), and more held layers by 0.04 eV (1.9%), where the percentages are of those energies' mean size. The clean slab has no moment in rev-vdW-DF2, but r²SCAN+rVV10 has a magnetic state that is 41 meV an atom lower, which isn't used.", "method": "Plane-wave PAW DFT in our DFT code. rev-vdW-DF2 made the structures and vibrations, from starts that learned potentials proposed, and r²SCAN+rVV10, optB88-vdW and RPBE are single points on those structures. optB88-vdW is close kin to rev-vdW-DF2, so their agreement shows little, and RPBE has no dispersion, so it binds large fragments too weakly. A star marks what is adsorbed. Each fragment is alone in its cell on a clean face, where a film that grows is crowded and rough. Energies are electronic, with no zero-point energy unless they say so. The slab is Al32Co32, with its lowest 32 atoms held, in a cell of 0.91 nm² by 22.5 Å, with a dipole correction. Its k-mesh is 2×2 shifted for structures and 3×3 shifted for energies, which are extrapolated from a Gaussian smearing of 0.2 eV. Each energy had a search for lower electronic states. rev-vdW-DF2's also tested for a magnet, and the other methods have spin only where it found one. Wavenumbers are with the slab held still, so by the reduced mass the stretch of a bond to one of its atoms is too low, by up to about half where that atom is much the lighter. Reactants and products are each at their lowest found, and apart, from runs that aren't among those timed here. Free molecules and solids were relaxed in rev-vdW-DF2 too, in cells and meshes of their own, and each method has one cutoff for them and the slab. Atoms count as bonded within 1.22 times the sum of their covalent radii plus 0.1 Å, and hollows of different stacking aren't told apart.", "search": "The learned potential PET-MAD began 18 scans and 40 guesses with the bonds half made, and refined the lowest, which it also tried at 24 other places. Another learned potential climbed from 32 copies of the lowest tops. DFT tried 1 of the lowest paths, and a lower one may exist. Moves between sites and conformers are taken to be faster than the step. One calculator jumped between all these structures, which is the likely cause of any warning on its trajectory's energy.", "known_errors": ["Against 15 barriers of small molecules on Ru, Rh, Ir and NiAl, derived from measurements (three are those of functionals that match molecular beams, one of them RPBE), the mean absolute error was 0.41 eV (46% of the mean size) in rev-vdW-DF2, 0.50 (55%) in r²SCAN+rVV10, 0.35 (39%) in optB88-vdW and 0.16 (18%) in RPBE. On average rev-vdW-DF2 put the 7 from the gas 0.56 eV (77%) too low, the 5 splittings on the surface 0.29 eV (31%) too low and the 3 recombinations 0.28 eV (22%) too high. In rev-vdW-DF2, 29 differences between them of over 0.2 eV (0.87 on average) were 58% off, and 86% had the right sign. So rev-vdW-DF2 missed our pass mark (0.2 eV and 25%, with differences under 50% off and 85% right in sign). RPBE met it. Trends between faces are barely tested. No measured case had a halogen, a precursor or a large ligand, or was on Mo or a silicide.", "A random 162 steps were searched again on PET-MAD alone, about three times as hard and from another seed. In rev-vdW-DF2 its top was over 0.1 eV lower (about 14% of a typical barrier) in 24, and that much higher in 11. Only 10 of the lower ones were converged saddles that lead to the products, and those were at most 0.5 eV lower.", "As a test of the program alone, VASP made r²SCAN+rVV10 single points on the same structures for 1099 steps of smaller fragments without spin. Its barriers differed from our DFT code's by a mean 0.004 eV (0.6% of their mean size), and by at most 0.03."], "outcome": "The top is a saddle that was converged on DFT's forces, with a negative curvature along its mode. DFT relaxations from its two sides gave the structures before and after it. Those could stop at 0.05 eV/Å, so either may be a shelf and no true minimum.", "top_above_the_reactants_eV": {"rev-vdW-DF2": 0.07, "r²SCAN+rVV10": 0.07, "optB88-vdW": 0.09, "RPBE": 0.09, "range": "0.02 eV, of values near zero (0.02 eV without RPBE)"}, "top_above_the_free_molecule_eV": {"rev-vdW-DF2": -1.94, "r²SCAN+rVV10": -2.3, "optB88-vdW": -1.78, "RPBE": -1.02, "range": "1.28 eV, 73% of their mean size (0.52 eV without RPBE)", "signs": "agree"}, "reaction_energy_eV": {"rev-vdW-DF2": -0.5, "r²SCAN+rVV10": -0.5, "optB88-vdW": -0.5, "RPBE": -0.49, "range": "0.01 eV, 2% of their mean size (0.00 eV without RPBE)", "signs": "agree"}, "rates": {"about": "By transition-state theory, at kT/h over the highest in free energy of the top and the two sides, with no tunnelling, diffusion or count of equivalent paths. Where two fragments meet, a constant is per site, and is to be multiplied by both coverages. The adsorbate's atoms vibrate harmonically on a rigid slab, with imaginary modes and those under 50 cm⁻¹ raised to that, which understates the entropy of what is loosely bound.", "°C": [200, 300, 400], "forward": {"rev-vdW-DF2_zero_point_change_to_the_top_eV": -0.09, "rev-vdW-DF2_prefactor_over_the_top_at_300_°C_per_s": "9.6e+12", "log10_rate_constant_per_s": {"rev-vdW-DF2": [13.0, 13.1, 13.1], "r²SCAN+rVV10": [13.0, 13.1, 13.1], "optB88-vdW": [12.9, 13.0, 13.0], "RPBE": [12.9, 13.0, 13.0], "range": [0.1, 0.1, 0.1], "range_without_RPBE": [0.1, 0.1, 0.1]}}, "backward": {"rev-vdW-DF2_zero_point_change_to_the_top_eV": 0.02, "rev-vdW-DF2_prefactor_over_the_top_at_300_°C_per_s": "5.3e+12", "log10_rate_constant_per_s": {"rev-vdW-DF2": [6.3, 7.4, 8.3], "r²SCAN+rVV10": [6.3, 7.5, 8.3], "optB88-vdW": [6.2, 7.4, 8.2], "RPBE": [6.4, 7.5, 8.3], "range": [0.2, 0.1, 0.1], "range_without_RPBE": [0.1, 0.1, 0.1]}}, "from_the_gas": {"about": "Of an ideal gas that is trapped at every collision, and then either leaves or takes this step, on 15 sites a nm².", "collisions_per_site_and_s_at_10_Pa": [15000.0, 14000.0, 13000.0], "log10_chance_per_collision": {"rev-vdW-DF2": [0.0, 0.0, 0.0], "r²SCAN+rVV10": [0.0, 0.0, 0.0], "optB88-vdW": [0.0, 0.0, 0.0], "RPBE": [0.0, 0.0, 0.0], "range": [0.0, 0.0, 0.0], "range_without_RPBE": [0.0, 0.0, 0.0]}}}, "in_rev-vdW-DF2": {"apart": {"CH2NH*": "C to 1 Al and 2 Co; H to 1 Co; N to 1 Al and 1 Co", "CHNH*": "C to 1 Al and 2 Co; N to 1 Al and 1 Co", "H*": "H to 2 Co"}, "along_the_path": {"before": {"eV_against_the_top_on_the_structures_mesh": -0.07, "parting_C1–H2_Å": 1.22, "bonded": "C to 1 Al and 2 Co; H to 1 Co; N to 1 Al and 1 Co"}, "top": {"eV_against_the_top_on_the_structures_mesh": 0.0, "parting_C1–H2_Å": 1.53, "bonded": "C to 1 Al and 2 Co; H to 1 Co; N to 1 Al and 1 Co"}, "after": {"eV_against_the_top_on_the_structures_mesh": -0.46, "parting_C1–H2_Å": 2.71, "bonded": "C to 1 Al and 2 Co; H to 2 Co; N to 1 Al and 1 Co"}}, "at_the_top": {"bonds_to_the_slab_Å": {"C1–Co(s)": [1.94, 2.05], "C1–Al(s)": [2.43], "H2–Co(s)": [1.52], "N4–Al(s)": [1.95], "N4–Co(s)": [2.0]}, "own_bonds_Å": {"C1–H3": 1.1, "C1–N4": 1.39, "N4–H5": 1.03}, "bader_charge_e": -1.01, "bader_charges_e": {"C1": -0.03, "H2": -0.07, "H3": 0.04, "N4": -1.32, "H5": 0.37}, "work_function_eV": {"clean": 5.0, "with_it": 4.33}, "d_band_centre_of_the_bonded_atoms_when_clean_eV": -0.72, "largest_move_of_a_slab_atom_Å": 0.2, "wavenumbers_cm-1": "664i 271 286 370 448 577 579 755 927 1092 1162 1286 1884 2946 3346", "structure_Å": "C1 0.00 0.00 1.37; H2 -1.18 -0.98 1.37; H3 0.57 -0.36 2.24; N4 -0.52 1.29 1.49; H5 -0.26 1.84 2.31; Al(s) 1.69 -1.00 -0.06; Co(s) -0.81 -0.96 -0.10; Co(s) 0.73 1.25 -0.08; Al(s) -1.83 1.51 0.07"}}, "notes": ["No barrier was sought between the gas and its adsorbed state."], "run_times": ["a search for a fragment's poses with the learned potential PET-MAD (69 atoms): 118 s on 16 vCPUs (AMD EPYC).", "a search for a step's saddles with the learned potential PET-MAD (69 atoms): 553 s on 16 vCPUs (AMD EPYC).", "rev-vdW-DF2 search for a saddle and its ends in our DFT code, with the learned potential PET-MAD choosing the steps (69 atoms): 304 s on 16 vCPUs (AMD EPYC).", "rev-vdW-DF2 relaxation of a slab in our DFT code (64 atoms): 17 s on 16 vCPUs (AMD EPYC).", "rev-vdW-DF2 single point on a slab in our DFT code, with a search for lower electronic states, 3 runs (64 to 69 atoms): 11 to 363 s each on 16 vCPUs (AMD EPYC).", "r²SCAN+rVV10 single point on a slab in our DFT code, with a search for lower electronic states, 2 runs (64 to 69 atoms): 62 to 108 s each on 16 vCPUs (AMD EPYC).", "optB88-vdW single point on a slab in our DFT code, with a search for lower electronic states, 2 runs (64 to 69 atoms): 23 to 39 s each on 16 vCPUs (AMD EPYC).", "RPBE single point on a slab in our DFT code, with a search for lower electronic states, 2 runs (64 to 69 atoms): 15 to 38 s each on 16 vCPUs (AMD EPYC).", "searches for saddles and their ends with a learned potential, and not DFT (69 atoms): 18 s on one shared H100.", "rev-vdW-DF2 force constants of an adsorbate by finite differences in our DFT code (69 atoms): 324 s on 16 vCPUs (AMD EPYC)."]}